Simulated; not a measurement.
{"formula": "HfZr9Sn2", "space_group": "P4/mmm", "property": "optical response and colour of a metal", "method": {"name": "r²SCAN", "program": "dft", "known_error": "In our tests on 21 metals, its reflectance near 633 nm missed the measured one by 4 percentage points in the median, but by 19 to 28 in copper, TiN and AuAl₂, and in an earlier test by 38 in VN."}, "notes": ["The spectrum is that of independent particles, without local fields or spin–orbit coupling. The free electrons' damping isn't calculated, but taken as 0.1 eV. The transitions between bands are smeared by 0.1 eV, and their lifetimes, which would smooth peaks and dips, are left out.", "A reflectance is a flat surface's at normal incidence, and the colour is that of its mirror reflection in daylight. They and ε are means over polarisations. The film is free-standing and has that mean ε, and the sunlight is AM1.5G. The sphere is far smaller than the wavelength, and a value for a range is a mean over photon energy.", "The lowest plasmon is taken as the first energy at which ε₁ rises through zero with an ε₂ under 2, or under 5 if that zero is sharp. The strongest peak of energy loss can lie far higher. Over 8 eV ε₁ often grazes zero, so the plasmon can be many eV wide, and another zero could have counted. Its energy hasn't been tested against measurement."], "values": {"unscreened_plasma_energy_of_free_electrons_eV": 2.72, "least_unscreened_plasma_energy_over_polarisations_eV": 2.64, "polarisation_of_plasmon_and_onset": "none, as they are those of the mean ε", "lowest_plasmon_eV": 16.23, "interband_onset_eV": null, "reflectance_percent": {"450 nm": 51, "550 nm": 55, "633 nm": 56, "650 nm": 56}, "permittivity_at_633_nm": {"ε1": -2.2, "ε2": 20}, "interband_ε2": {"0.5 eV": 90, "0.75 eV": 74, "1 eV": 53, "1.25 eV": 39, "1.5 eV": 28, "2 eV": 20, "3 eV": 15, "5 eV": 9.2}, "plasmonic_quality_−ε1/ε2_at_633_nm": 0.11, "colour_CIELAB": {"L*": 79, "a*": 0, "b*": 3, "C*": 3}, "sunlight_absorbed_by_an_opaque_piece_percent": 38, "daylight_through_a_10_nm_film_percent": 24, "width_of_hyperbolic_range_eV": 0.0, "absorption_of_a_small_sphere_in_water_um2_per_um3": {"400 to 700 nm": 15, "700 to 1350 nm": 4.5}, "mean_interband_ε2_from_800_to_2500_nm": 54}, "structure": {"cell": {"a": 4.427, "c": 13.867}, "sites": [["Hf", "1a", 0, 0, 0], ["Zr", "1c", 0.5, 0.5, 0], ["Zr", "2e", 0, 0.5, 0.5], ["Zr", "2h", 0.5, 0.5, 0.3375], ["Zr", "4i", 0, 0.5, 0.165], ["Sn", "2g", 0, 0, 0.3343]], "relaxed_in": "r²SCAN", "starting_structure": "a calculated one from the Alexandria database"}, "ground_state": {"method": "r²SCAN", "program": "dft", "energy_above_hull_meV_per_atom": 47, "magnetic_order": "none"}, "notes_on_the_results": {"notes": ["The free electrons' plasma energy is 2.72 eV (2.6 across c and 2.9 along c). With the transitions between bands, the lowest plasmon lies at 16.23 eV, where the mean ε₁ rises through zero and ε₂, with the free electrons' part, is 0.40.", "The mean ε₂ of the transitions between bands is already over 1 at 0.3 eV, the lowest energy that is looked at, so no onset is given. A clear window, in which it stays under 1 just above the plasmon, is looked for only where the plasmon lies under 5 eV.", "At 633 nm, depending on the polarisation, it reflects 55% across c and 58% along c, a contrast of 2 points by the unrounded values.", "The absorption of a small sphere of it in water has no strong, clear peak between 0.5 and 5 eV, but rises to 54 μm² per μm³ by 5 eV. The sphere's plasmon needs ε₁ near −3.5 and a small ε₂.", "From 0.59 eV to 0.78 eV, ε₁ is negative for one polarisation and positive for another. But to count as hyperbolic it has to be larger in size than ε₂ in both, and no such range is 0.05 eV wide. Within that stretch it comes nearest at 0.70 eV, where ε is −3.9 + 80i across c and 3.4 + 74i along c."]}, "run_times": {"this_property": ["r²SCAN single point with independent-particle optics (12 atoms, 256 k-points, 128-point k-mesh for the optics, 210 bands, k·p interpolation between the k-points): 3.7 min on 4 vCPUs (Intel Xeon)."]}}